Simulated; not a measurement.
{"formula": "BaInCl3", "space_group": "P2_1/m", "property": "spin–orbit splittings at the band edges", "method": {"name": "r²SCAN with spin–orbit coupling", "program": "dft", "known_error": "In our tests on 11 semiconductors with no atom heavier than tellurium, r²SCAN's split-off energies were typically 5% under the measured ones (in Carrier and Wei, arXiv:cond-mat/0403409), while its gaps are usually too narrow, and its spin splittings have had only one test against measurement (Sakano et al., arXiv:1205.3005)."}, "notes": ["The bands, and so the gap, were made self-consistent with spin–orbit coupling, with no atom moved.", "The crystal has an inversion, which with time reversal keeps every level twofold, so no band's spins are split.", "Coordinates of k are in the reciprocal axes of the conventional cell.", "The remaining notes are on the crystal's structure and ground state.", "The gap of a halide in r²SCAN+rVV10 is typically 25 to 35% too narrow, by our tests."], "structure": {"cell": {"a": 8.56, "b": 4.348, "c": 9.195, "beta": 112.76}, "sites": [["Ba", "2e", 0.0136, 0.25, 0.2499], ["In", "2e", 0.5333, 0.25, 0.2822], ["Cl", "2e", 0.1729, 0.25, 0.9975], ["Cl", "2e", 0.1684, 0.25, 0.6188], ["Cl", "2e", 0.6861, 0.25, 0.6354]], "relaxed_in": "r²SCAN+rVV10", "starting_structure": "a calculated one from the Alexandria database"}, "values": {"r²SCAN_gap_without_the_coupling_eV": 3.52, "r²SCAN_gap_with_the_coupling_eV": 3.5, "valence_top_at": "Γ", "conduction_bottom_at": "near k = (0.42, 0, −0.08)", "valence_spin_splitting_meV": 0, "valence_spin_splitting_coefficient_α_eV_Å": 0, "conduction_spin_splitting_meV": 0, "conduction_spin_splitting_coefficient_α_eV_Å": 0}, "ground_state": {"method": "r²SCAN+rVV10", "program": "dft", "energy_above_hull_meV_per_atom": 60, "magnetic_order": "none"}, "notes_on_the_results": {"notes": ["Without the coupling, neither edge is a threefold level that lies clear of the other bands, so no split-off energy is given."]}, "run_times": {"this_property": ["r²SCAN single point, 2 runs (10 atoms): 11 s (32 k-points) and 12 s (120 k-points) on 4 vCPUs (Intel Xeon).", "r²SCAN single point with band energies (10 atoms, 32 k-points, bands at 86 k-points): 10 s on 16 vCPUs (Intel Xeon).", "r²SCAN single point with band energies, 2 runs (10 atoms, 32 k-points): 10 s (bands at 10 k-points) and 18 s (bands at 27 k-points) on 4 vCPUs (Intel Xeon).", "r²SCAN+SOC single point with band energies (10 atoms, 32 k-points, with a search for the band edges over many further k-points): 11 s on 16 vCPUs (Intel Xeon).", "Together these used 9.0 vCPU-minutes."]}}